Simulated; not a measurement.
{"film": "borophosphosilicate glass with three B and two P to 14 Si", "gas": "HBr", "bond": "Si–O", "reaction": "Si–O + HBr → Si–Br + H–O", "method": "Plane-wave PAW DFT in VASP 6.6.1, at Γ, in fixed periodic cells with one molecule and no spin. The learned potential PET-MAD, with D3(BJ), proposed paths from each bond's roomiest sides, chose the bonds that DFT repeats, and chose the optimiser's steps. r²SCAN+rVV10 converged every minimum and saddle on its own forces at 400 eV, and relaxed down both sides of each saddle. Vibrations, and the energies that an outcome or a doubt quotes, are also at those settings. The other energies are single points at those structures, at 600 eV and with harder PAW datasets for most non-metals, in r²SCAN+rVV10, r²SCAN, rev-vdW-DF2 and PBE0-D3(BJ), of which the last three may prefer other structures. The top and the products were also tried as a triplet and with opposed spins, in r²SCAN+rVV10.", "cells": "The film is modelled by 5 periodic cells, with no surface, which were chosen from 12 for a low energy and a wide gap. Each was built from chosen groups, with no dangling bond, by Wooten, Winer and Weaire's bond switching on our own rough springs, at a chosen 2.18 g/cm³, so its chemistry is assumed, and a deposited film has more defects. The learned potential PET-MAD-S 1.6 then relaxed each, with or without a brief anneal, and kept whichever of 40 or more local disturbances lowered it, and r²SCAN+rVV10 relaxed it to zero stress. This record uses 3 of them, with their atoms relaxed again in VASP.", "atoms_in_a_cell": {"Si": 28, "B": 6, "P": 4, "O": 75}, "check_against_measurements": "These reactions missed our check against the literature, which is thin, and covers only H₂O and H₂ at Si–O, Ge–O, Si–Si and Si–N. With zero-point energies, r²SCAN+rVV10's lowest energies of reaction were 0.5 to 1.6 eV under four measured enthalpies, in silica, a sodium silicate and amorphous silicon, with one sign right. That mean error of 1.1 eV, or 530% of their size, misses both our first mark of 35% and the looser 0.3 eV that replaced it. Looking afterwards, we found each measured value between our lowest and typical ones, so these quickly made cells' most strained bonds are probably weaker than those that such measurements see. Only two of three measured orders were right, as H₂ came out harder to free from silicon than from its nitride. Two barriers met their mark of 25% on average, which says little: H₂'s release from silicon was 36% too high, and SiO₂'s typical barrier for H₂O matched a value that a model only extrapolates from the growth of cracks.", "known_errors": "In 14 such reactions of small molecules, all four functionals put the top too low against CCSD(T), by 0.16 to 0.23 eV on average (12 to 18%). So their agreement doesn't bound the error, and a rate may be 10³ to 10⁴ times too high at 25 °C, though tunnelling would raise the true one. Their energies of reaction were 0.03 to 0.05 eV off (4 to 8%). At 26 bonds in films, none of them a sulphide or selenide, our second DFT code agreed in r²SCAN+rVV10 to about 0.01 eV (1 to 2%). So did a 2×2×2 mesh, but for In₂O₃ and silicon's Si–Si, where it was 0.05 to 0.08 eV higher (3 to 13%). The search can miss the molecule's lowest pose near a bond, which leaves a barrier too low. The rest is by the learned potential. In a cell twice as wide, tops moved by 0.05 eV on average (3%) and products by 0.08 eV (13%), mostly down. The choice of random bonds leaves a typical value unsure by about 0.2 eV (11% of a top, and 27% of an energy of reaction), and a lowest value depends on these cells' few most strained bonds. In eight cases of silicon's compounds with no metal, a search with twice the effort moved no lowest or median top or energy of reaction by over 0.07 eV (7% of their mean size).", "definitions": "The molecule H–Y splits across one of the film's bonds M–X, to give M–Y and X–H. Here M is Si, X is O, and Y is the molecule's Br. Energies over the free gas include the strain of making room in a cell of fixed volume, which a surface would spare, and which can outweigh the bonds' own energies in a dense film or for a large molecule. The molecule reacts alone, inside the film. A second molecule, a surface, a charge or a radical can lower the barrier greatly. Other reactions, as where H goes to an atom that isn't bonded to M, weren't searched, and may be easier or end lower. These products too may lie lower once they have moved further apart. The top is the path's highest saddle, and the barrier counts from the lowest minimum found before it, which is usually the intact molecule near the bond or bound to M. Its way through the film to that minimum isn't included, and may be the slower step. The potential also proposed other forms of the molecule and of the products near the path's two ends, and the ways between those and the path weren't followed. The energy of reaction is that of the products' lowest form found. Where the film relaxed lower once the gas was taken away, energies count from that. Rates are for one bond, by harmonic transition-state theory, with no tunnelling or back reaction. Only the molecule, M, X and X's own H vibrate, none more softly than 60 cm⁻¹. A prefactor goes with the barrier as given, and so holds the zero-point term. The rate at 1 bar is the rate once there times the chance that a molecule is there, in equilibrium with an ideal gas, and free energies have each gas at 1 bar. The film needn't last at these temperatures.", "search": "The cells have 336 such bonds. The potential searched 24 at random, and 24 more whose tops or products were their cell's lowest in a quicker look at the rest. At the random ones it found a saddle at 20, products that didn't last at 3 and the molecule splitting at another bond first at 1. Those counts aren't DFT's. At each bond with a barrier the potential then tried eight more poses of the intact molecule, and any in which the film had moved far or settled was passed over. DFT relaxed the lowest if it looked likely to add at least 0.08 eV and a tenth to the barrier, beyond any lasting change of the film at the path's start. ", "summary_eV": {"the lowest top over the free gas": {"r²SCAN+rVV10": 0.71, "r²SCAN": 1.06, "rev-vdW-DF2": 0.65, "PBE0-D3(BJ)": 0.69, "note": "The path's own end is only 0.05 eV under its top, so the way on to the products' lowest form may pass higher."}, "the barrier at the bond with the lowest top": {"r²SCAN+rVV10": 1.05, "r²SCAN": 1.05, "rev-vdW-DF2": 0.88, "PBE0-D3(BJ)": 1.01, "note": "The path's own end is only 0.05 eV under its top, so the way on to the products' lowest form may pass higher."}, "the lowest energy of reaction": {"r²SCAN+rVV10": -0.19, "r²SCAN": 0.15, "rev-vdW-DF2": -0.04, "PBE0-D3(BJ)": -0.22}, "a typical top over the free gas": {"r²SCAN+rVV10": 1.69, "r²SCAN": 2.04, "rev-vdW-DF2": 1.72, "PBE0-D3(BJ)": 1.72, "note": "It's over 3 bonds. M and X stay bonded at 1 of them."}, "a typical barrier": {"r²SCAN+rVV10": 2.02, "r²SCAN": 2.06, "rev-vdW-DF2": 1.96, "PBE0-D3(BJ)": 2.05, "note": "It's over 3 bonds. M and X stay bonded at 1 of them."}, "a typical energy of reaction": {"r²SCAN+rVV10": 1.11, "r²SCAN": 1.46, "rev-vdW-DF2": 1.09, "PBE0-D3(BJ)": 1.1, "note": "It's over 3 bonds. M and X stay bonded at 1 of them."}}, "methods_agree_on": {"the sign of the lowest energy of reaction": false, "the sign of a typical energy of reaction": true, "the order of the bonds' tops": false, "the order of their energies of reaction": true}, "bonds": [{"cell": 1, "atoms_M_and_X": [27, 70], "chosen_for": "being typical", "outcome": "The path has one saddle. The barrier counts from another minimum of the molecule's, which lies 0.21 eV under the path's start.", "over_the_free_gas_and_the_bare_film_eV": {"before the top": {"r²SCAN+rVV10": -0.08, "r²SCAN": 0.25, "rev-vdW-DF2": 0.0, "PBE0-D3(BJ)": -0.07}, "top": {"r²SCAN+rVV10": 1.73, "r²SCAN": 2.09, "rev-vdW-DF2": 1.7, "PBE0-D3(BJ)": 1.8}, "products": {"r²SCAN+rVV10": 0.84, "r²SCAN": 1.2, "rev-vdW-DF2": 0.72, "PBE0-D3(BJ)": 0.87}}, "barrier_eV": {"r²SCAN+rVV10": 1.81, "r²SCAN": 1.84, "rev-vdW-DF2": 1.69, "PBE0-D3(BJ)": 1.86}, "r²SCAN+rVV10": {"zero-point_energies_to_add_eV": {"before the top": 0.06, "top": 0.08, "products": 0.15}, "top's_imaginary_wavenumber_with_the_rest_of_the_film_held_per_cm": 42, "bare_film": {"M's_neighbours_Å": "O 1.61, O 1.61, O 1.63, O 1.63", "X's_neighbours_Å": "Si 1.62, Si 1.63", "angles_at_X_from_M_degrees": [141], "distances_Å": {"M–X": 1.63}, "Bader_charges": {"M": 3.27, "X": -1.64}, "gap_at_Γ_eV": {"r²SCAN+rVV10": 5.78, "PBE0-D3(BJ)": 7.81}}, "before the top": {"distances_Å": {"M–X": 1.63, "M–Y": 5.2, "Y–H": 1.44, "X–H": 3.37}, "Bader_charges": {"M": 3.28, "X": -1.64, "Y": -0.2, "H": 0.21}, "Y's_neighbours_Å": "H 1.44", "gap_at_Γ_eV": {"r²SCAN+rVV10": 5.46, "PBE0-D3(BJ)": 7.21}}, "top": {"distances_Å": {"M–X": 1.84, "M–Y": 2.77, "Y–H": 1.81, "X–H": 1.06}, "Bader_charges": {"M": 3.18, "X": -1.54, "Y": -0.6, "H": 0.58}, "gap_at_Γ_eV": {"r²SCAN+rVV10": 5.05, "PBE0-D3(BJ)": 6.72}}, "products": {"distances_Å": {"M–X": 3.16, "M–Y": 2.23, "Y–H": 2.4, "X–H": 0.97}, "Bader_charges": {"M": 3.14, "X": -1.47, "Y": -0.68, "H": 0.65}, "Y's_neighbours_Å": "Si 2.23", "gap_at_Γ_eV": {"r²SCAN+rVV10": 5.7, "PBE0-D3(BJ)": 7.62}}, "atoms_about_M_at_the_top_Å": "Si(M) 0.00 0.00 0.00; O 0.81 1.27 -0.57; O -0.49 0.38 1.50; O -1.45 -0.42 -0.64; O(X) 0.87 -1.22 -1.07; H(H) 1.73 -1.23 -0.45; B -2.74 -0.18 -0.25; Br(Y) 2.12 -1.21 1.32; Si 0.88 -2.76 -1.75; O 0.01 -3.81 -0.92; O 0.38 -2.50 -3.26; B 2.01 0.11 3.82; O 2.42 -3.22 -1.64; O 2.91 0.95 3.25; O 3.73 -2.94 3.10", "rates": {"25 °C": {"log10_prefactor_per_s": 11.7, "log10_rate_once_there_per_s": -18.9, "log10_rate_at_1_bar_per_s": -25.9, "its_range_over_the_methods": [-32.0, -25.3], "free_energy_of_reaction_eV": 1.45}, "400 °C": {"log10_prefactor_per_s": 11.9, "log10_rate_once_there_per_s": -1.7, "log10_rate_at_1_bar_per_s": -8.9, "its_range_over_the_methods": [-11.6, -8.6], "free_energy_of_reaction_eV": 2.03}, "900 °C": {"log10_prefactor_per_s": 11.9, "log10_rate_once_there_per_s": 4.1, "log10_rate_at_1_bar_per_s": -3.0, "its_range_over_the_methods": [-4.6, -2.9], "free_energy_of_reaction_eV": 2.78}}}}, {"cell": 2, "atoms_M_and_X": [14, 97], "chosen_for": "a low top", "outcome": "The path has one saddle. The barrier counts from another minimum of the molecule's, which lies 0.22 eV under the path's start. With the rest of the film held, the reacting atoms have no unstable vibration at the top, so their softest stands in for it, and any rate is rougher.", "over_the_free_gas_and_the_bare_film_eV": {"before the top": {"r²SCAN+rVV10": -0.54, "r²SCAN": -0.23, "rev-vdW-DF2": -0.44, "PBE0-D3(BJ)": -0.53}, "top": {"r²SCAN+rVV10": 0.88, "r²SCAN": 1.21, "rev-vdW-DF2": 0.83, "PBE0-D3(BJ)": 0.87}, "products": {"r²SCAN+rVV10": 0.69, "r²SCAN": 1.01, "rev-vdW-DF2": 0.74, "PBE0-D3(BJ)": 0.66}}, "barrier_eV": {"r²SCAN+rVV10": 1.42, "r²SCAN": 1.44, "rev-vdW-DF2": 1.27, "PBE0-D3(BJ)": 1.4}, "r²SCAN+rVV10": {"zero-point_energies_to_add_eV": {"before the top": 0.05, "top": 0.14, "products": 0.14}, "bare_film": {"M's_neighbours_Å": "O 1.60, O 1.61, O 1.62, O 1.65", "X's_neighbours_Å": "Si 1.62, Si 1.62", "angles_at_X_from_M_degrees": [137], "distances_Å": {"M–X": 1.62}, "Bader_charges": {"M": 3.27, "X": -1.63}, "gap_at_Γ_eV": {"r²SCAN+rVV10": 5.71, "PBE0-D3(BJ)": 7.73}}, "before the top": {"distances_Å": {"M–X": 1.62, "M–Y": 4.39, "Y–H": 1.49, "X–H": 4.12}, "Bader_charges": {"M": 3.27, "X": -1.63, "Y": -0.32, "H": 0.3}, "Y's_neighbours_Å": "H 1.49", "gap_at_Γ_eV": {"r²SCAN+rVV10": 5.08, "PBE0-D3(BJ)": 6.8}}, "top": {"distances_Å": {"M–X": 2.03, "M–Y": 2.35, "Y–H": 2.24, "X–H": 0.98}, "Bader_charges": {"M": 3.14, "X": -1.48, "Y": -0.66, "H": 0.64}, "gap_at_Γ_eV": {"r²SCAN+rVV10": 5.67, "PBE0-D3(BJ)": 7.52}}, "products": {"distances_Å": {"M–X": 3.14, "M–Y": 2.24, "Y–H": 2.32, "X–H": 0.97}, "Bader_charges": {"M": 3.14, "X": -1.46, "Y": -0.67, "H": 0.65}, "Y's_neighbours_Å": "Si 2.24", "gap_at_Γ_eV": {"r²SCAN+rVV10": 5.72, "PBE0-D3(BJ)": 7.74}}, "atoms_about_M_at_the_top_Å": "Si(M) 0.00 0.00 0.00; O 1.28 0.86 0.47; O -0.38 -0.96 1.26; O -1.42 0.90 0.05; O(X) 0.06 0.85 -1.84; Br(Y) 0.87 -1.70 -1.36; H(H) 0.76 0.32 -2.29; P -2.88 0.54 0.55; Si -1.06 1.32 -2.97; O 3.46 0.82 -1.10; O -2.56 0.95 -2.60; O 2.42 2.76 -1.86; B 3.25 1.69 -2.12; B 0.33 -4.22 -0.07; O -0.73 2.91 -3.06; O -0.66 0.51 -4.28", "rates": {"25 °C": {"log10_prefactor_per_s": 10.3, "log10_rate_once_there_per_s": -13.6, "log10_rate_at_1_bar_per_s": -13.6, "its_range_over_the_methods": [-18.1, -11.9], "free_energy_of_reaction_eV": 1.28}, "400 °C": {"log10_prefactor_per_s": 11.2, "log10_rate_once_there_per_s": 0.6, "log10_rate_at_1_bar_per_s": -3.0, "its_range_over_the_methods": [-5.5, -2.7], "free_energy_of_reaction_eV": 1.85}, "900 °C": {"log10_prefactor_per_s": 11.5, "log10_rate_once_there_per_s": 5.4, "log10_rate_at_1_bar_per_s": 0.4, "its_range_over_the_methods": [-1.1, 0.5], "free_energy_of_reaction_eV": 2.58}}}}, {"cell": 2, "atoms_M_and_X": [17, 78], "chosen_for": "being typical", "outcome": "The path has one saddle. The barrier counts from another minimum of the molecule's, which lies 0.02 eV under the path's start. With the rest of the film held, the reacting atoms have no unstable vibration at the top, so their softest stands in for it, and any rate is rougher. M and X stay bonded in the products.", "over_the_free_gas_and_the_bare_film_eV": {"before the top": {"r²SCAN+rVV10": -0.54, "r²SCAN": -0.23, "rev-vdW-DF2": -0.44, "PBE0-D3(BJ)": -0.53}, "top": {"r²SCAN+rVV10": 1.62, "r²SCAN": 1.97, "rev-vdW-DF2": 1.67, "PBE0-D3(BJ)": 1.67}, "products": {"r²SCAN+rVV10": 1.35, "r²SCAN": 1.69, "rev-vdW-DF2": 1.34, "PBE0-D3(BJ)": 1.33}}, "barrier_eV": {"r²SCAN+rVV10": 2.16, "r²SCAN": 2.2, "rev-vdW-DF2": 2.12, "PBE0-D3(BJ)": 2.2}, "r²SCAN+rVV10": {"zero-point_energies_to_add_eV": {"before the top": 0.05, "top": 0.09, "products": 0.12}, "bare_film": {"M's_neighbours_Å": "O 1.61, O 1.61, O 1.62, O 1.62", "X's_neighbours_Å": "Si 1.60, Si 1.62", "angles_at_X_from_M_degrees": [142], "distances_Å": {"M–X": 1.62}, "Bader_charges": {"M": 3.28, "X": -1.63}, "gap_at_Γ_eV": {"r²SCAN+rVV10": 5.71, "PBE0-D3(BJ)": 7.73}}, "before the top": {"distances_Å": {"M–X": 1.62, "M–Y": 4.36, "Y–H": 1.49, "X–H": 4.2}, "Bader_charges": {"M": 3.28, "X": -1.63, "Y": -0.32, "H": 0.29}, "Y's_neighbours_Å": "H 1.49", "gap_at_Γ_eV": {"r²SCAN+rVV10": 5.09, "PBE0-D3(BJ)": 6.82}}, "top": {"distances_Å": {"M–X": 1.77, "M–Y": 3.1, "Y–H": 3.16, "X–H": 1.07}, "Bader_charges": {"M": 3.24, "X": -1.56, "Y": -0.75, "H": 0.72}, "gap_at_Γ_eV": {"r²SCAN+rVV10": 3.33, "PBE0-D3(BJ)": 4.96}}, "products": {"distances_Å": {"M–X": 1.82, "M–Y": 2.38, "Y–H": 3.09, "X–H": 1.03}, "Bader_charges": {"M": 3.16, "X": -1.55, "Y": -0.68, "H": 0.72}, "Y's_neighbours_Å": "Si 2.38", "gap_at_Γ_eV": {"r²SCAN+rVV10": 4.57, "PBE0-D3(BJ)": 6.3}}, "atoms_about_M_at_the_top_Å": "Si(M) 0.00 0.00 0.00; O 0.53 -1.46 0.38; O 0.29 1.53 -0.44; O -1.22 0.16 1.09; O(X) -0.66 -0.38 -1.59; H(H) -0.01 -0.07 -2.39; O 1.66 0.95 2.03; Br(Y) 2.87 -0.31 -1.11; Si -1.68 -1.63 -2.05; O -2.93 -1.79 -1.05; O -0.76 -2.94 -2.00; O 0.74 0.24 -3.64; O -2.23 -1.27 -3.50; O -2.13 1.34 -3.70; P 1.72 0.33 -4.73", "rates": {"25 °C": {"log10_prefactor_per_s": 11.5, "log10_rate_once_there_per_s": -25.0, "log10_rate_at_1_bar_per_s": -25.1, "its_range_over_the_methods": [-29.9, -25.0], "free_energy_of_reaction_eV": 1.92}, "400 °C": {"log10_prefactor_per_s": 11.8, "log10_rate_once_there_per_s": -4.4, "log10_rate_at_1_bar_per_s": -8.0, "its_range_over_the_methods": [-10.6, -8.0], "free_energy_of_reaction_eV": 2.51}, "900 °C": {"log10_prefactor_per_s": 11.9, "log10_rate_once_there_per_s": 2.6, "log10_rate_at_1_bar_per_s": -2.5, "its_range_over_the_methods": [-4.0, -2.5], "free_energy_of_reaction_eV": 3.28}}}}, {"cell": 3, "atoms_M_and_X": [4, 50], "chosen_for": "a low top", "outcome": "The path has one saddle. With the rest of the film held, the reacting atoms have no unstable vibration at the top, so their softest stands in for it, and any rate is rougher. The products' lowest form is 0.19 eV under the path's own end.", "over_the_free_gas_and_the_bare_film_eV": {"before the top": {"r²SCAN+rVV10": -0.35, "r²SCAN": 0.01, "rev-vdW-DF2": -0.23, "PBE0-D3(BJ)": -0.32}, "top": {"r²SCAN+rVV10": 0.71, "r²SCAN": 1.06, "rev-vdW-DF2": 0.65, "PBE0-D3(BJ)": 0.69}, "products": {"r²SCAN+rVV10": 0.54, "r²SCAN": 0.89, "rev-vdW-DF2": 0.62, "PBE0-D3(BJ)": 0.5}}, "barrier_eV": {"r²SCAN+rVV10": 1.05, "r²SCAN": 1.05, "rev-vdW-DF2": 0.88, "PBE0-D3(BJ)": 1.01}, "r²SCAN+rVV10": {"zero-point_energies_to_add_eV": {"before the top": 0.05, "top": 0.14, "products": 0.17}, "bare_film": {"M's_neighbours_Å": "O 1.61, O 1.62, O 1.62, O 1.63", "X's_neighbours_Å": "B 1.37, Si 1.62", "angles_at_X_from_M_degrees": [123], "distances_Å": {"M–X": 1.62}, "Bader_charges": {"M": 3.26, "X": -1.62}, "gap_at_Γ_eV": {"r²SCAN+rVV10": 5.61, "PBE0-D3(BJ)": 7.63}}, "before the top": {"distances_Å": {"M–X": 1.63, "M–Y": 3.58, "Y–H": 1.43, "X–H": 2.06}, "Bader_charges": {"M": 3.26, "X": -1.62, "Y": -0.17, "H": 0.2}, "Y's_neighbours_Å": "H 1.43", "gap_at_Γ_eV": {"r²SCAN+rVV10": 5.58, "PBE0-D3(BJ)": 7.34}}, "top": {"distances_Å": {"M–X": 2.26, "M–Y": 2.28, "Y–H": 2.36, "X–H": 0.97}, "Bader_charges": {"M": 3.12, "X": -1.47, "Y": -0.66, "H": 0.66}, "gap_at_Γ_eV": {"r²SCAN+rVV10": 5.35, "PBE0-D3(BJ)": 7.11}}, "products": {"distances_Å": {"M–X": 3.89, "M–Y": 2.16, "Y–H": 3.71, "X–H": 0.98}, "Bader_charges": {"M": 3.14, "X": -1.47, "Y": -0.68, "H": 0.64}, "Y's_neighbours_Å": "Si 2.16", "other_bonds_changed": {"made": {"B–O": 1}}, "gap_at_Γ_eV": {"r²SCAN+rVV10": 4.75, "PBE0-D3(BJ)": 6.71}}, "atoms_about_M_at_the_top_Å": "Si(M) 0.00 0.00 0.00; O 0.84 0.62 1.23; O 1.12 -0.20 -1.19; O -0.95 1.19 -0.67; O(X) -1.75 -0.22 1.41; Br(Y) -0.26 -2.26 0.21; H(H) -2.01 -1.15 1.33; Si 0.87 0.06 -2.75; B -2.82 0.64 1.57; O 0.24 -0.49 3.52; O -2.60 1.87 2.04; O -4.03 0.25 1.07; O -3.48 -3.06 1.50", "rates": {"25 °C": {"log10_prefactor_per_s": 10.3, "log10_rate_once_there_per_s": -7.5, "log10_rate_at_1_bar_per_s": -9.6, "its_range_over_the_methods": [-15.6, -8.6], "free_energy_of_reaction_eV": 1.16}, "400 °C": {"log10_prefactor_per_s": 11.1, "log10_rate_once_there_per_s": 3.2, "log10_rate_at_1_bar_per_s": -1.7, "its_range_over_the_methods": [-4.3, -1.2], "free_energy_of_reaction_eV": 1.75}, "900 °C": {"log10_prefactor_per_s": 11.3, "log10_rate_once_there_per_s": 6.8, "log10_rate_at_1_bar_per_s": 1.2, "its_range_over_the_methods": [-0.3, 1.4], "free_energy_of_reaction_eV": 2.5}}}, "doubts": ["Some of these results are doubtful; see the notes after them."], "notes_on_the_results": {"doubts": ["The path's own end is only 0.05 eV under its top, so the way on to the products' lowest form may pass higher."]}}, {"cell": 3, "atoms_M_and_X": [8, 73], "chosen_for": "low products", "outcome": "The path has one saddle. The barrier counts from another minimum of the molecule's, which lies 0.07 eV under the path's start. That minimum was found close by in another search, which may not be among these runs. With the rest of the film held, the reacting atoms have no unstable vibration at the top, so their softest stands in for it, and any rate is rougher.", "over_the_free_gas_and_the_bare_film_eV": {"before the top": {"r²SCAN+rVV10": -0.38, "r²SCAN": -0.05, "rev-vdW-DF2": -0.28, "PBE0-D3(BJ)": -0.37}, "top": {"r²SCAN+rVV10": 1.49, "r²SCAN": 1.84, "rev-vdW-DF2": 1.43, "PBE0-D3(BJ)": 1.52}, "products": {"r²SCAN+rVV10": -0.19, "r²SCAN": 0.15, "rev-vdW-DF2": -0.04, "PBE0-D3(BJ)": -0.22}}, "barrier_eV": {"r²SCAN+rVV10": 1.87, "r²SCAN": 1.89, "rev-vdW-DF2": 1.71, "PBE0-D3(BJ)": 1.9}, "r²SCAN+rVV10": {"zero-point_energies_to_add_eV": {"before the top": 0.05, "top": 0.12, "products": 0.16}, "bare_film": {"M's_neighbours_Å": "O 1.60, O 1.60, O 1.61, O 1.63", "X's_neighbours_Å": "B 1.37, Si 1.60", "angles_at_X_from_M_degrees": [140], "distances_Å": {"M–X": 1.6}, "Bader_charges": {"M": 3.28, "X": -1.62}, "gap_at_Γ_eV": {"r²SCAN+rVV10": 5.61, "PBE0-D3(BJ)": 7.63}}, "before the top": {"distances_Å": {"M–X": 1.6, "M–Y": 4.19, "Y–H": 1.44, "X–H": 3.41}, "Bader_charges": {"M": 3.28, "X": -1.63, "Y": -0.17, "H": 0.18}, "Y's_neighbours_Å": "H 1.44", "gap_at_Γ_eV": {"r²SCAN+rVV10": 5.54, "PBE0-D3(BJ)": 7.27}}, "top": {"distances_Å": {"M–X": 1.88, "M–Y": 2.65, "Y–H": 2.0, "X–H": 1.01}, "Bader_charges": {"M": 3.14, "X": -1.51, "Y": -0.62, "H": 0.64}, "gap_at_Γ_eV": {"r²SCAN+rVV10": 4.75, "PBE0-D3(BJ)": 6.4}}, "products": {"distances_Å": {"M–X": 4.91, "M–Y": 2.18, "Y–H": 3.75, "X–H": 0.99}, "Bader_charges": {"M": 3.16, "X": -1.5, "Y": -0.68, "H": 0.67}, "Y's_neighbours_Å": "Si 2.18", "gap_at_Γ_eV": {"r²SCAN+rVV10": 5.65, "PBE0-D3(BJ)": 7.66}}, "atoms_about_M_at_the_top_Å": "Si(M) 0.00 0.00 0.00; O 0.51 -0.27 1.52; O -1.37 0.83 0.30; O 1.08 0.98 -0.75; O(X) 0.87 -1.56 -0.59; H(H) 0.13 -1.96 -1.14; Br(Y) -1.39 -1.00 -2.03; B 2.03 -1.42 -1.47; O 1.83 -1.30 -2.79; O 3.22 -1.55 -0.85; O 0.05 -4.30 -0.13", "rates": {"25 °C": {"log10_prefactor_per_s": 10.9, "log10_rate_once_there_per_s": -20.8, "log10_rate_at_1_bar_per_s": -22.2, "its_range_over_the_methods": [-28.2, -21.2], "free_energy_of_reaction_eV": 0.43}, "400 °C": {"log10_prefactor_per_s": 11.4, "log10_rate_once_there_per_s": -2.6, "log10_rate_at_1_bar_per_s": -7.2, "its_range_over_the_methods": [-9.8, -6.7], "free_energy_of_reaction_eV": 1.02}, "900 °C": {"log10_prefactor_per_s": 11.5, "log10_rate_once_there_per_s": 3.5, "log10_rate_at_1_bar_per_s": -1.9, "its_range_over_the_methods": [-3.5, -1.7], "free_energy_of_reaction_eV": 1.79}}}}, {"cell": 3, "atoms_M_and_X": [17, 105], "chosen_for": "being typical", "outcome": "The path has one saddle. The barrier counts from another minimum of the molecule's, which lies 0.10 eV under the path's start. With the rest of the film held, the reacting atoms have no unstable vibration at the top, so their softest stands in for it, and any rate is rougher.", "over_the_free_gas_and_the_bare_film_eV": {"before the top": {"r²SCAN+rVV10": -0.38, "r²SCAN": -0.05, "rev-vdW-DF2": -0.28, "PBE0-D3(BJ)": -0.37}, "top": {"r²SCAN+rVV10": 1.72, "r²SCAN": 2.07, "rev-vdW-DF2": 1.78, "PBE0-D3(BJ)": 1.71}, "products": {"r²SCAN+rVV10": 1.14, "r²SCAN": 1.49, "rev-vdW-DF2": 1.21, "PBE0-D3(BJ)": 1.1}}, "barrier_eV": {"r²SCAN+rVV10": 2.1, "r²SCAN": 2.12, "rev-vdW-DF2": 2.06, "PBE0-D3(BJ)": 2.08}, "r²SCAN+rVV10": {"zero-point_energies_to_add_eV": {"before the top": 0.05, "top": 0.12, "products": 0.14}, "bare_film": {"M's_neighbours_Å": "O 1.61, O 1.61, O 1.61, O 1.61", "X's_neighbours_Å": "Si 1.60, Si 1.61", "angles_at_X_from_M_degrees": [150], "distances_Å": {"M–X": 1.61}, "Bader_charges": {"M": 3.27, "X": -1.63}, "gap_at_Γ_eV": {"r²SCAN+rVV10": 5.61, "PBE0-D3(BJ)": 7.63}}, "before the top": {"distances_Å": {"M–X": 1.61, "M–Y": 4.2, "Y–H": 1.44, "X–H": 4.44}, "Bader_charges": {"M": 3.27, "X": -1.63, "Y": -0.17, "H": 0.18}, "Y's_neighbours_Å": "H 1.44", "gap_at_Γ_eV": {"r²SCAN+rVV10": 5.54, "PBE0-D3(BJ)": 7.27}}, "top": {"distances_Å": {"M–X": 1.85, "M–Y": 2.57, "Y–H": 2.06, "X–H": 1.01}, "Bader_charges": {"M": 3.18, "X": -1.53, "Y": -0.65, "H": 0.65}, "gap_at_Γ_eV": {"r²SCAN+rVV10": 4.95, "PBE0-D3(BJ)": 6.66}}, "products": {"distances_Å": {"M–X": 3.39, "M–Y": 2.19, "Y–H": 2.7, "X–H": 0.96}, "Bader_charges": {"M": 3.16, "X": -1.45, "Y": -0.68, "H": 0.65}, "Y's_neighbours_Å": "Si 2.19", "gap_at_Γ_eV": {"r²SCAN+rVV10": 5.5, "PBE0-D3(BJ)": 7.52}}, "atoms_about_M_at_the_top_Å": "Si(M) 0.00 0.00 0.00; O -1.53 -0.49 0.03; O 0.29 1.24 -1.01; O 0.19 0.81 1.42; O(X) 1.02 -1.35 0.73; H(H) 0.81 -2.08 0.05; Br(Y) 0.48 -1.63 -1.93; O 3.05 0.23 0.34; Si 2.72 -1.29 0.84; O -1.76 -3.10 0.41; O 3.22 -2.41 -0.17; O 3.12 -1.56 2.34; O -1.75 -1.42 -3.86", "rates": {"25 °C": {"log10_prefactor_per_s": 10.7, "log10_rate_once_there_per_s": -24.8, "log10_rate_at_1_bar_per_s": -26.3, "its_range_over_the_methods": [-32.2, -26.2], "free_energy_of_reaction_eV": 1.73}, "400 °C": {"log10_prefactor_per_s": 11.2, "log10_rate_once_there_per_s": -4.6, "log10_rate_at_1_bar_per_s": -9.1, "its_range_over_the_methods": [-11.8, -9.1], "free_energy_of_reaction_eV": 2.31}, "900 °C": {"log10_prefactor_per_s": 11.3, "log10_rate_once_there_per_s": 2.3, "log10_rate_at_1_bar_per_s": -3.2, "its_range_over_the_methods": [-4.7, -3.1], "free_energy_of_reaction_eV": 3.04}}}}], "run_times": ["r²SCAN+rVV10 relaxation of the film alone, in VASP, 3 runs (113 atoms): 338 to 734 s each on 16 vCPUs (AMD EPYC, Intel Xeon).", "a search for the reaction's paths with the learned potential PET-MAD and D3(BJ), 3 runs (115 atoms): 4,935 to 5,858 s each on 8 vCPUs (AMD EPYC, Intel Xeon).", "r²SCAN+rVV10 search for the saddle and its two sides, in VASP, with the learned potential PET-MAD choosing the steps, 6 runs (115 atoms): 1,867 to 4,993 s each on 16 vCPUs (AMD EPYC, Intel Xeon).", "r²SCAN+rVV10 relaxation of the products, in VASP, with the learned potential PET-MAD choosing the steps, 6 runs (115 atoms): 197 to 1,417 s each on 16 vCPUs (AMD EPYC, Intel Xeon).", "r²SCAN+rVV10 relaxation of the film once the gas is taken out, in VASP, with the learned potential PET-MAD choosing the steps, 6 runs (113 atoms): 187 to 344 s each on 16 vCPUs (AMD EPYC, Intel Xeon).", "a search for the molecule's other poses with the learned potential PET-MAD and D3(BJ), 6 runs (115 atoms): 70 to 117 s each on 4 vCPUs (AMD EPYC, Intel Xeon).", "single points in r²SCAN+rVV10, then rev-vdW-DF2, then r²SCAN, then PBE0-D3(BJ), in VASP, 21 runs (2 to 115 atoms): 338 to 1,725 s each on 16 vCPUs (AMD EPYC, Intel Xeon).", "r²SCAN+rVV10 vibrations of the reacting atoms, by finite differences, in VASP, 24 runs (113 to 115 atoms): 562 to 2,072 s each on 16 vCPUs (AMD EPYC, Intel Xeon).", "r²SCAN+rVV10 single points with no spin, opposed spins and as a triplet, in VASP, 12 runs (115 atoms): 609 to 5,709 s each on 16 vCPUs (AMD EPYC, Intel Xeon).", "r²SCAN+rVV10 relaxation of the intact molecule, in VASP, with the learned potential PET-MAD choosing the steps (115 atoms): 164 s on 16 vCPUs (AMD EPYC).", "r²SCAN+rVV10 relaxation and vibrations of the free gas, in VASP (2 atoms): 370 s on 16 vCPUs (AMD EPYC)."]}